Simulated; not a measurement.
{"material": "ZrO2 with In on 3.12% of the cation sites and Ta on 3.12% of the cation sites, stress-free", "series": ["Fluorite oxides with 1 In on cation sites and 1 Ta on cation sites, in a cell of 32 formula units, stress-free: the host changes", "ZrO2 with 1 X on cation sites and 1 Ta on cation sites, in a cell of 32 formula units, stress-free: the element X changes", "ZrO2 with n In on cation sites and n Ta on cation sites, in a cell of 32 formula units, stress-free: the number n changes"], "method": "Plane-wave PAW DFT in our DFT code, with static nuclei, in a neutral periodic cell of 32 formula units, Zr30InTaO64. Structures were searched with the learned potential PET-MAD, which also proposed the steps, and relaxed on r²SCAN+rVV10's forces at the k-point (¼, ¼, ¼). Values in r²SCAN, PBEsol and LDA are each relaxed again in that functional, on its own lattice, and HSE06's are single points on the r²SCAN+rVV10 structures. Energies, gaps and charges are taken on four k-points that include Γ, after a search for lower electronic states, which also tries spin in the main method, and in the others if the gap is narrow. A gap is between the last filled and the first empty level there, a defect's included. The smooth cutoff is centred at 570 eV, or 510 eV in HSE06. The cell's edges are free and its angles held. The polar phase's long axis is a, its polar and spacer layers alternate along b, and its polar axis is c. Space groups are those of the pure oxides. The starting state was tested for a plateau by relaxing its atoms further, towards 0.001 eV/Å, and then its cell if they moved, and any fall of over 0.5 meV per formula unit was kept. The reversed states and any minimum on a route weren't tested so. The cations are in one fixed quasi-random arrangement. Coordinations are Hoppe's effective ones, with their weighted bond lengths. The dopants' and vacancies' sites aren't searched again in the reversed state, so it can differ in energy. Uniform reversal is a climbing elastic band on which the rows of anions along c are held in step, as is the ions' net shift along a and b. The atoms are otherwise free. A barrier is its top over the starting state. That top wasn't tested for a second unstable direction, so a lower way may lie beside it. The polarisation is half the charge that a reversal moves along c, by Berry phases. Those phases, and the images' and the reversed state's energies, are at (¼, ¼, ¼). The steepest slope is the field along c at which the band's own path would run downhill throughout. Nothing is relaxed in a field, so it only estimates the intrinsic coercive field. Real films switch by nuclei and moving walls, at lower fields. The free path holds no atoms, and its barrier depends on the cell's size. It was searched with PET-MAD, on which its way between the saddles rests. The other methods have only the saddle that is highest in the main one.", "known_errors": ["The checks against measurements give mean differences, for r²SCAN+rVV10 unless another method is named. Our marks were set beforehand. A value's is in brackets, and changes between compositions or stresses have to be within 50% of their size, with 80% going the right way.", "The polarisation by the tetragonal route, against spontaneous ones inferred from Y-doped HfO2 films: 12% off on 3 values (mark 20%). This met our marks.", "That polarisation, against √3 times the remanent one of (111) HfO2 films with Ce, Y or Zr: 2.1 times as large on 5 values (mark 20%); the changes are 46% off; 2 of 2 go the right way. This missed our marks. A remanent value counts only the part of a film that is polar and switches.", "The steepest slope of a uniform reversal's energy against its polarisation, on the route where it's least, against the coercive fields along c of (111) HfO2 films with Ce, Y or Zr: 7.7 times as large on 5 values (mark 50%). This missed our marks. Films switch by nuclei and moving walls.", "Barriers have no measured values. Other dopants weren't checked, nor the effects of vacancies or strain.", "VASP's r²SCAN+rVV10 differs by 4% on 22 barriers (of 74 meV per formula unit on average).", "In undoped crystals, on 24 barriers (of 106 meV per formula unit on average), the differences from the RPA are 5% for r²SCAN+rVV10, 7% for r²SCAN, 5% for PBEsol, 9% for LDA and 12% for HSE06.", "The free path is searched twice, the second time harder, and the lower sound one is kept. ", "Our DFT code warns that the Berry phases' mesh is coarse, but 2×2×4 k-points changed 15 polarisations by 0.3% at most.", "Another quasi-random arrangement of the dopants changed 48 uniform barriers by 11% on average, and 37 meV per formula unit at most."], "doubts": ["Some of these results are doubtful; see the notes after them."], "starting_state": {"r²SCAN+rVV10": {"a_b_c_A": [5.269, 5.057, 5.081], "volume_per_cation_site_A3": 33.85, "by_element": {"In": {"coordination": 6.6, "bond_A": 2.201, "bader_charge_e": 2.04}, "Zr": {"coordination": 6.7, "bond_A": 2.146, "bader_charge_e": 2.69}, "Ta": {"coordination": 6.6, "bond_A": 2.045, "bader_charge_e": 3.04}, "O": {"coordination": 3.4, "bond_A": 2.141, "bader_charge_e": -1.34}}, "mean_anion_shifts_from_fluorite_A": {"tetragonal_along_a": 0.359, "polar_along_c": 0.287, "antipolar_along_c": 0.282}}, "gap_eV": {"r²SCAN+rVV10": 4.13, "HSE06": 5.25}}, "uniform_reversal": {"by the tetragonal structure": {"motion": "The threefold oxygens go back through their fluorite sites, and the same layers end polar.", "barrier_meV_per_formula_unit": {"r²SCAN+rVV10": 41.9, "r²SCAN": 40.6, "PBEsol": 41.1, "LDA": 39.2, "HSE06": 40.5}, "polarisation_uC_per_cm2": {"r²SCAN+rVV10": 53.5, "r²SCAN": 51.3, "PBEsol": 54.2, "LDA": 56.3}, "steepest_slope_as_a_field_there_and_back_MV_per_cm": {"r²SCAN+rVV10": [10.5, 11.0], "r²SCAN": [9.7, 10.8], "PBEsol": [10.5, 11.2], "LDA": [10.9, 11.2]}, "reversed_state's_energy_meV_per_formula_unit": {"r²SCAN+rVV10": -0.8, "r²SCAN": -0.8, "PBEsol": -0.7, "LDA": -0.6}, "r²SCAN+rVV10": {"tetragonal_minimum": "yes", "anions'_mean_travel_against_the_cations_A": 0.574, "effective_charge_of_an_anion_over_that_travel_e": -1.97, "images": {"charge_switched_uC_per_cm2": [0.0, 7.4, 14.5, 21.7, 29.7, 40.0, 53.5, 67.0, 77.2, 85.2, 92.5, 99.5, 107.0], "energy_meV_per_formula_unit": [0.0, 6.6, 21.3, 35.4, 40.8, 35.4, 29.4, 36.0, 41.9, 36.3, 21.6, 6.2, -0.8], "largest_force_left_eV_per_A": 0.04}}, "top": {"r²SCAN+rVV10": {"a_b_c_A": [5.246, 5.086, 5.092], "volume_per_cation_site_A3": 33.97, "by_element": {"In": {"coordination": 6.0, "bond_A": 2.178, "bader_charge_e": 2.03}, "Zr": {"coordination": 6.3, "bond_A": 2.136, "bader_charge_e": 2.69}, "Ta": {"coordination": 5.2, "bond_A": 1.982, "bader_charge_e": 3.02}, "O": {"coordination": 3.1, "bond_A": 2.131, "bader_charge_e": -1.34}}, "mean_anion_shifts_from_fluorite_A": {"tetragonal_along_a": 0.31, "polar_along_c": -0.12, "antipolar_along_c": -0.086}}, "gap_eV": {"r²SCAN+rVV10": 4.37, "HSE06": 5.5}}}, "with the layers changing roles": {"motion": "The spacer layers turn polar as the polar ones turn into spacers. Halfway is the Pbcn structure, or the tetragonal one where the antipolar shift vanishes.", "barrier_meV_per_formula_unit": {"r²SCAN+rVV10": 95.8, "r²SCAN": 66.6, "PBEsol": 95.4, "HSE06": 47.5}, "HSE06_along_the_band": {"about": "The r²SCAN+rVV10 top is image 6, where the start is 0. HSE06 was run on each inner image whose r²SCAN+rVV10 energy over the start is positive and exceeds 80% of HSE06's at that top, and its highest counts as its top. Its own path wasn't relaxed.", "energy_by_image_meV_per_formula_unit": {"2": 27.4, "3": 45.8, "4": 47.1, "5": 36.7, "6": 28.1, "7": 38.4, "8": 47.5, "9": 45.7, "10": 26.9}}, "another_way": "In r²SCAN+rVV10 this band keeps an antipolar shift halfway, as the Pbcn structure does. A second band to the same state, begun by the tetragonal structure, has a barrier of 41.9 meV per formula unit. So this route's other values aren't for the lowest way to that state.", "polarisation_uC_per_cm2": {"r²SCAN+rVV10": 53.5, "r²SCAN": 51.3, "PBEsol": 54.2, "LDA": 56.3}, "steepest_slope_as_a_field_there_and_back_MV_per_cm": {"r²SCAN+rVV10": [14.7, 14.5], "r²SCAN": [11.5, 11.5], "PBEsol": [14.4, 14.3]}, "reversed_state's_energy_meV_per_formula_unit": {"r²SCAN+rVV10": -0.4, "r²SCAN": -0.4, "PBEsol": -0.4, "LDA": -0.5}, "no_field": "In LDA the band takes another way, or is too irregular for one.", "antipolar_shift_near_halfway_A": {"r²SCAN+rVV10": 0.33, "r²SCAN": 0.38, "PBEsol": 0.36, "LDA": 0.0}, "r²SCAN+rVV10": {"anions'_mean_travel_against_the_cations_A": 0.574, "effective_charge_of_an_anion_over_that_travel_e": -1.97, "images": {"charge_switched_uC_per_cm2": [0.0, 10.8, 22.8, 34.0, 43.8, 52.9, 52.8, 55.0, 62.9, 72.5, 83.9, 96.3, 106.9], "energy_meV_per_formula_unit": [0.0, 12.2, 44.7, 77.2, 93.7, 95.7, 95.8, 95.7, 93.2, 76.8, 44.0, 11.5, -0.4], "largest_force_left_eV_per_A": 0.03}}, "top": {"r²SCAN+rVV10": {"a_b_c_A": [5.677, 4.989, 5.203], "volume_per_cation_site_A3": 36.84, "by_element": {"In": {"coordination": 5.8, "bond_A": 2.152, "bader_charge_e": 2.03}, "Zr": {"coordination": 5.7, "bond_A": 2.094, "bader_charge_e": 2.7}, "Ta": {"coordination": 5.7, "bond_A": 1.987, "bader_charge_e": 3.05}, "O": {"coordination": 2.9, "bond_A": 2.091, "bader_charge_e": -1.35}}, "mean_anion_shifts_from_fluorite_A": {"tetragonal_along_a": 0.56, "polar_along_c": 0.004, "antipolar_along_c": 0.362}}, "gap_eV": {"r²SCAN+rVV10": 4.75, "HSE06": 5.88}}}, "across the cation planes": {"motion": "The threefold oxygens go on through a plane of cations, by the Pbcm structure. That moves charge the opposite way to the other two routes.", "barrier_meV_per_formula_unit": {"r²SCAN+rVV10": 129.9, "r²SCAN": 142.9, "PBEsol": 135.1, "LDA": 131.2, "HSE06": 163.9}, "polarisation_uC_per_cm2": {"r²SCAN+rVV10": 66.8, "r²SCAN": 68.3, "PBEsol": 66.6, "LDA": 66.4}, "steepest_slope_as_a_field_there_and_back_MV_per_cm": {"r²SCAN+rVV10": [13.8, 13.8], "r²SCAN": [14.7, 14.7], "PBEsol": [14.4, 14.4], "LDA": [14.3, 14.3]}, "reversed_state's_energy_meV_per_formula_unit": {"r²SCAN+rVV10": -0.3, "r²SCAN": -0.2, "PBEsol": -0.2, "LDA": -0.2}, "r²SCAN+rVV10": {"anions'_mean_travel_against_the_cations_A": 0.697, "effective_charge_of_an_anion_over_that_travel_e": -2.03, "images": {"charge_switched_uC_per_cm2": [0.0, 8.6, 19.3, 33.0, 49.2, 66.7, 84.3, 100.5, 114.3, 125.0, 133.6], "energy_meV_per_formula_unit": [0.0, 8.1, 33.1, 72.6, 112.7, 129.8, 112.6, 72.5, 33.0, 7.8, -0.3], "largest_force_left_eV_per_A": 0.03}}, "top": {"r²SCAN+rVV10": {"a_b_c_A": [5.294, 5.006, 4.981], "volume_per_cation_site_A3": 33.0, "by_element": {"In": {"coordination": 5.9, "bond_A": 2.167, "bader_charge_e": 2.02}, "Zr": {"coordination": 6.1, "bond_A": 2.128, "bader_charge_e": 2.68}, "Ta": {"coordination": 5.8, "bond_A": 2.004, "bader_charge_e": 3.02}, "O": {"coordination": 3.0, "bond_A": 2.11, "bader_charge_e": -1.33}}, "mean_anion_shifts_from_fluorite_A": {"tetragonal_along_a": 0.37, "polar_along_c": 0.622, "antipolar_along_c": 0.622}}, "gap_eV": {"r²SCAN+rVV10": 4.28, "HSE06": 5.3}}}}, "easiest_uniform_route": {"r²SCAN+rVV10": "by the tetragonal structure or with the layers changing roles (within 2 meV)", "note": "r²SCAN+rVV10 counts the second band with the layers changing roles. The other methods have only the first bands."}, "lowest_free_path_found": {"search": "PET-MAD relaxed 14 paths, towards 3 reversed states. The one that was kept, by its r²SCAN+rVV10 top, began as the route by the tetragonal structure, taken as a moving front. It has 2 high summits in PET-MAD, of which r²SCAN+rVV10 refined 1. No path began from the second, lower band with the layers changing roles, which might have led to a lower one.", "barrier_meV_per_formula_unit": {"r²SCAN+rVV10": 38.1, "r²SCAN": 37.3, "PBEsol": 37.0, "LDA": 32.9, "HSE06": 37.3}, "r²SCAN+rVV10": {"barrier_eV_per_cell": 1.22, "barrier_over_the_lowest_uniform_one": 0.91, "rows_of_oxygen_at_the_top": {"under a fifth of the way": 0, "on their way": 7, "over four fifths of the way": 1}}, "top": {"r²SCAN+rVV10": {"a_b_c_A": [5.24, 5.086, 5.09], "volume_per_cation_site_A3": 33.91, "by_element": {"In": {"coordination": 6.0, "bond_A": 2.18, "bader_charge_e": 2.03}, "Zr": {"coordination": 6.4, "bond_A": 2.14, "bader_charge_e": 2.69}, "Ta": {"coordination": 5.8, "bond_A": 2.009, "bader_charge_e": 3.03}, "O": {"coordination": 3.2, "bond_A": 2.135, "bader_charge_e": -1.34}}, "mean_anion_shifts_from_fluorite_A": {"tetragonal_along_a": 0.307, "polar_along_c": -0.12, "antipolar_along_c": -0.082}}, "gap_eV": {"r²SCAN+rVV10": 4.39, "HSE06": 5.52}}}, "changes": {"from": "ZrO2, stress-free", "the barrier to uniform reversal by the tetragonal structure, in meV per formula unit": {"r²SCAN+rVV10": -0.3, "r²SCAN": -0.2, "PBEsol": -0.4, "LDA": 0.2, "HSE06": -0.6, "methods_agree_on_the_sign": "too close to tell"}, "the barrier to uniform reversal with the layers changing roles, in meV per formula unit": {"r²SCAN+rVV10": -13.3, "r²SCAN": -12.6, "PBEsol": -12.6, "HSE06": -12.0, "methods_agree_on_the_sign": "yes among these, but there is no value in LDA", "note": "The other case's record lists a doubt on this."}, "the barrier to uniform reversal across the cation planes, in meV per formula unit": {"r²SCAN+rVV10": 0.8, "r²SCAN": 0.5, "PBEsol": 0.3, "LDA": 0.5, "HSE06": 0.1, "methods_agree_on_the_sign": "too close to tell"}, "the barrier on the lowest free path found, in meV per formula unit": {"r²SCAN+rVV10": -4.1, "r²SCAN": -3.5, "PBEsol": -4.6, "LDA": -5.4, "HSE06": -3.6, "methods_agree_on_the_sign": "yes", "note": "The two paths differ in kind, as only one has its rows in step at its top."}, "the polarisation that reverses by the tetragonal structure, in μC/cm²": {"r²SCAN+rVV10": -0.2, "r²SCAN": -0.4, "PBEsol": -0.3, "LDA": -0.1, "methods_agree_on_the_sign": "too close to tell"}, "the polarisation that reverses across the cation planes, in μC/cm²": {"r²SCAN+rVV10": 0.3, "r²SCAN": 0.5, "PBEsol": 0.4, "LDA": 0.3, "methods_agree_on_the_sign": "too close to tell"}}, "r²SCAN+rVV10_structure_at_the_top_by_the_tetragonal_structure": {"cell_A": [[10.492, 0.0, 0.0], [0.0, 10.172, 0.0], [0.0, 0.0, 10.183]], "fractional_positions": {"In": "0.9954 0.9991 0.0272", "Zr": "0.9940 0.0029 0.5250; 0.0011 0.2435 0.2720; 0.0065 0.2432 0.7786; 0.9939 0.4974 0.0250; 0.9925 0.5047 0.5276; 0.0049 0.7505 0.2740; 0.0073 0.7462 0.7809; 0.2576 0.0036 0.2763; 0.2562 0.0026 0.7798; 0.2431 0.2467 0.0281; 0.2427 0.2455 0.5302; 0.2546 0.5014 0.7774; 0.2475 0.7464 0.0269; 0.2403 0.7497 0.5281; 0.4940 0.0051 0.0267; 0.4931 0.0032 0.5270; 0.5070 0.2481 0.2781; 0.5047 0.2486 0.7776; 0.4970 0.5040 0.0244; 0.4966 0.5037 0.5277; 0.5089 0.7510 0.2735; 0.5053 0.7476 0.7753; 0.7562 0.0013 0.2738; 0.7563 0.0033 0.7758; 0.7428 0.2453 0.0254; 0.7444 0.2460 0.5266; 0.7581 0.5035 0.2760; 0.7564 0.5028 0.7760; 0.7472 0.7494 0.0236; 0.7437 0.7487 0.5263", "Ta": "0.2589 0.5043 0.2813", "O": "0.1500 0.1190 0.1548; 0.1022 0.1276 0.4032; 0.1469 0.1155 0.6502; 0.1074 0.1167 0.9003; 0.0846 0.3546 0.1267; 0.1693 0.3737 0.3777; 0.0888 0.3603 0.6291; 0.1590 0.3623 0.8820; 0.1583 0.6066 0.1552; 0.1034 0.6200 0.3987; 0.1467 0.6159 0.6504; 0.1047 0.6168 0.9047; 0.0972 0.8520 0.1284; 0.1590 0.8687 0.3832; 0.0857 0.8584 0.6283; 0.1666 0.8541 0.8741; 0.3974 0.1374 0.1465; 0.3529 0.1357 0.3975; 0.3954 0.1348 0.6474; 0.3542 0.1315 0.8989; 0.3309 0.3941 0.1424; 0.4124 0.3948 0.3794; 0.3409 0.3870 0.6356; 0.4066 0.3822 0.8914; 0.4013 0.6346 0.1448; 0.3468 0.6319 0.3901; 0.3963 0.6363 0.6410; 0.3551 0.6306 0.8938; 0.3437 0.8888 0.1332; 0.4108 0.8861 0.3830; 0.3373 0.8900 0.6310; 0.4115 0.8864 0.8834; 0.6449 0.1185 0.1491; 0.6021 0.1180 0.3991; 0.6455 0.1188 0.6489; 0.6024 0.1187 0.8985; 0.5856 0.3627 0.1310; 0.6623 0.3624 0.3809; 0.5889 0.3631 0.6319; 0.6580 0.3649 0.8819; 0.6515 0.6194 0.1473; 0.6005 0.6188 0.3972; 0.6465 0.6183 0.6480; 0.6035 0.6184 0.8970; 0.5933 0.8659 0.1311; 0.6605 0.8626 0.3810; 0.5877 0.8629 0.6308; 0.6601 0.8627 0.8802; 0.8915 0.1304 0.1484; 0.8513 0.1314 0.3971; 0.8977 0.1350 0.6452; 0.8503 0.1386 0.8912; 0.8367 0.3850 0.1314; 0.9154 0.3883 0.3800; 0.8372 0.3909 0.6282; 0.9100 0.3881 0.8785; 0.9038 0.6253 0.1512; 0.8520 0.6321 0.4005; 0.8966 0.6347 0.6501; 0.8542 0.6303 0.8999; 0.8433 0.8758 0.1408; 0.9108 0.8876 0.3820; 0.8364 0.8923 0.6274; 0.9072 0.8849 0.8800"}}, "notes_on_the_results": {"doubts": ["In LDA the band with the layers changing roles settled on another way than in r²SCAN+rVV10, so its top (38.9 meV per formula unit) isn't counted as this route's barrier.", "In r²SCAN+rVV10 the band with the layers changing roles turns sharply at its highest image, which thus wasn't climbing when the band ended. So that barrier is only that image's height, and may be no saddle's."]}, "run_times": ["tighter r²SCAN+rVV10 relaxations of the phases in our DFT code, 12 runs (96 atoms): 46 to 176 s each on 8 vCPUs (AMD EPYC, Intel Xeon).", "one route's r²SCAN+rVV10 relaxations and elastic bands in our DFT code, with starts and steps from PET-MAD, 4 runs (96 atoms): 468 to 1,367 s each on 8 vCPUs (AMD EPYC).", "a search for paths with PET-MAD, and its r²SCAN+rVV10 saddles in our DFT code, 2 runs (96 atoms): 906 to 1,372 s each on 16 vCPUs (AMD EPYC).", "r²SCAN+rVV10 single points in our DFT code, with a search for lower electronic states and Bader charges (96 atoms): 799 s on 16 vCPUs (AMD EPYC).", "the phases, bands and saddle relaxed again in r²SCAN, in our DFT code, with steps from PET-MAD (96 atoms): 1,657 s on 8 vCPUs (AMD EPYC).", "tighter r²SCAN relaxations of the phases in our DFT code (96 atoms): 156 s on 8 vCPUs (AMD EPYC).", "r²SCAN single points in our DFT code, with a search for lower electronic states (96 atoms): 270 s on 16 vCPUs (AMD EPYC).", "the phases, bands and saddle relaxed again in PBEsol, in our DFT code, with steps from PET-MAD (96 atoms): 766 s on 8 vCPUs (AMD EPYC).", "tighter PBEsol relaxations of the phases in our DFT code (96 atoms): 173 s on 8 vCPUs (Intel Xeon).", "PBEsol single points in our DFT code, with a search for lower electronic states (96 atoms): 95 s on 16 vCPUs (AMD EPYC).", "the phases, bands and saddle relaxed again in LDA, in our DFT code, with steps from PET-MAD (96 atoms): 1,687 s on 8 vCPUs (AMD EPYC).", "tighter LDA relaxations of the phases in our DFT code (96 atoms): 212 s on 8 vCPUs (AMD EPYC).", "LDA single points in our DFT code, with a search for lower electronic states (96 atoms): 95 s on 16 vCPUs (AMD EPYC).", "HSE06 single points in our DFT code, with a search for lower electronic states (96 atoms): 68 s on one H200.", "r²SCAN+rVV10 single points in our DFT code, with a search for lower electronic states and Berry phases (96 atoms): 1,236 s on 16 vCPUs (AMD EPYC).", "r²SCAN single points in our DFT code, with a search for lower electronic states and Berry phases (96 atoms): 1,633 s on 16 vCPUs (Intel Xeon).", "PBEsol single points in our DFT code, with a search for lower electronic states and Berry phases (96 atoms): 289 s on 16 vCPUs (AMD EPYC).", "LDA single points in our DFT code, with a search for lower electronic states and Berry phases (96 atoms): 387 s on 16 vCPUs (AMD EPYC).", "r²SCAN+rVV10 single points in our DFT code, with a search for lower electronic states, 3 runs (96 atoms): 105 to 247 s each on 16 vCPUs (AMD EPYC, Intel Xeon).", "HSE06 single points in our DFT code, with a search for lower electronic states (96 atoms): 63 s on one H100."]}